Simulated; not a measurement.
{"property": "binding energies and charge levels of a defect pair", "host": "wurtzite ZnO", "formula": "ZnO", "space_group": "P6_3mc", "defect": "S on a site of O next to a vacancy of O", "symbol": "S_O–v_O", "method": "The defects' values and the gaps are calculated by DFT, and not measured. The main ones are the hybrid HSE06's, with PBE0's and r²SCAN's beside them where those were obtained. The program is the DFT code, a plane-wave PAW code, at 420 eV, with one mean-value k-point in each supercell. In every functional the cell is held at r²SCAN's lattice, and the host's sites and the distances between them are r²SCAN's. At each charge r²SCAN relaxed many starts in the small cell (sites, bonds made or broken, spins and random moves), and the best of those in the main cell. HSE06 then relaxed the best few at the charges that might be stable, with further starts where a carrier might settle on one atom. PBE0, whose gap is wider, relaxed HSE06's lowest states again. Charged cells have Kumagai and Oba's correction (Phys. Rev. B 89, 195205), by our own code, with the static permittivity. Band edges are the perfect crystal's in the same functional, a hybrid's from a coarse mesh plus r²SCAN's change to a fine one, and they aren't shifted to the measured gap. As a check of the size, r²SCAN's lowest structures were relaxed again in the large cell. There is no spin–orbit coupling, dispersion term or vibrational energy. Each run's spin is collinear and fixed. Open shells with no net spin were tried only on dangling bonds in a covalent crystal, or where some moments had turned over by themselves. Holes on separate anions were mostly tried only with parallel spins, so their net spin is undecided.", "known_error": "Against 60 measured levels of pairs, most of them in Si and none a deep one in an oxide, this method's HSE06 missed by 0.09 eV on average and by at most 0.42, so close levels or spins may be in the wrong order, and 14 of the 60 came out metastable or at or beyond a band's edge. Against 18 measured binding energies HSE06 missed by 0.21 eV on average and by at most 0.74, nearly always binding too strongly. Other functionals' values weren't checked against measurements. Levels in wide-gap oxides and nitrides are probably less sure, since they move with the share of exact exchange. The large cell moved about 95% of r²SCAN's levels and bindings by 0.09 eV or less, though it tends to move a layered host's further. Searching 61 defects again, with three times the random moves, found a lower state in HSE06 for 5 of them, by 0.2 to 0.5 eV, and at 7 of 183 stable charges.", "definitions": "The two parts are nearest neighbours of their kinds of site, and an interstitial lies beside its partner or on an atom beside it. A binding energy is the separate parts' energy less the pair's, so it's positive where they attract. At a fixed charge the parts share it in the cheapest way that their counted states allow, which may leave a hole (h⁺) or an electron (e⁻) to the crystal. At a given Fermi level each has its own stable charge, and electrons come and go at that level. A neutral defect is the lowest of its neutral state and its charged ones with their carriers given to the crystal, at the band's edge or self-trapped. Each charge has the lowest sites, shape and spin that were found for it, so a level may join states on unlike sites. Levels are thermodynamic. Stable charges, structures and unlabelled values are HSE06's. A level at or just beyond an edge is of a localised state, and may lie inside the real gap, above all where HSE06's is too narrow. Another functional's values are for the same charges, from its own valence band, and may lie outside its own gap. They're left out where no such state was obtained in it, or its lowest isn't counted. A state isn't counted if a carrier has over 30% of its weight spread on the far half of the atoms, so shallow, hydrogen-like levels are missing, and such a donor or acceptor shows as charged across the gap. Nor is one in which the host breaks down at an extreme charge, by joining its anions with more holes than the parts bring or by further atoms leaving their sites, though most that have a milder charge's shape do count, as do most pairs with v_O at +2. Such states weren't searched in full. A state's energy is its cell's less the perfect cell's, with its electrons exchanged at the valence band's top and no reservoir for its atoms. Its nearest atoms are in Å from its middle. An atom's moment is the spin in its share of the cell, which can be a neighbour's dangling bond's. A small v is a vacancy.", "notes_with_values_in_HSE06_unless_they_name_another_method": ["Some of these results are doubtful; see the notes after them."], "band_gap_eV": {"HSE06": 2.53, "PBE0": 3.21, "r2SCAN": 1.24}, "binding_energies": {"at_fixed_charge": [{"reaction": "S_O(0) + v_O(+2) → S_O–v_O(+2)", "binding_eV": {"HSE06": 0.13, "PBE0": 0.13, "r2SCAN": 0.13, "r2SCAN_in_the_large_cell": 0.13}}, {"reaction": "S_O(0) + v_O(0) → S_O–v_O(0)", "binding_eV": {"HSE06": 0.1, "PBE0": 0.1, "r2SCAN": 0.1, "r2SCAN_in_the_large_cell": 0.07}}], "by_fermi_level_in_HSE06": [{"fermi_level": "the valence band's top", "reaction": "S_O(+2) + v_O(+2) + 2 e⁻ → S_O–v_O(+2)", "binding_eV": {"HSE06": -0.04}}, {"fermi_level": "mid-gap", "reaction": "S_O(0) + v_O(+2) → S_O–v_O(+2)", "binding_eV": {"HSE06": 0.13}}, {"fermi_level": "the conduction band's bottom", "reaction": "S_O(0) + v_O(0) → S_O–v_O(0)", "binding_eV": {"HSE06": 0.1}}], "between_neutral_defects_in_HSE06": {"binding_eV": {"HSE06": 0.1}, "with_their_carriers_in_the_crystal": []}, "further_apart_in_r2SCAN": {"charge": 2, "about": "Some pairings beyond nearest neighbours, on the nearest pair's kinds of site, each relaxed once at its spin, with no search. A negative energy means that it's bound more strongly.", "pairings": [{"sites_apart_Å": 4.56, "energy_above_the_nearest_pair_eV": {"r2SCAN": 0.12}}, {"sites_apart_Å": 4.56, "energy_above_the_nearest_pair_eV": {"r2SCAN": 0.13}}, {"sites_apart_Å": 4.56, "energy_above_the_nearest_pair_eV": {"r2SCAN": 0.16}}, {"sites_apart_Å": 4.56, "energy_above_the_nearest_pair_eV": {"r2SCAN": 0.17}}]}}, "stable_charges_in_HSE06": [2, 0], "charge_transition_levels": [{"transition": "(+2/0)", "above_valence_band_eV": {"HSE06": 1.64, "PBE0": 2.01, "r2SCAN": 0.69, "r2SCAN_in_the_large_cell": 0.69}, "below_conduction_band_in_HSE06_eV": 0.89}], "levels_of_metastable_charges_between": [{"transition": "(+2/+1)", "above_valence_band_eV": {"HSE06": 1.9, "r2SCAN": 0.94}, "below_conduction_band_in_HSE06_eV": 0.63}, {"transition": "(+1/0)", "above_valence_band_eV": {"HSE06": 1.38, "r2SCAN": 0.43}, "below_conduction_band_in_HSE06_eV": 1.15}], "parts_alone": {"S_O": {"stable_charges_in_HSE06": [2, 0], "charge_transition_levels": [{"transition": "(+2/0)", "above_valence_band_eV": {"HSE06": 0.08, "PBE0": 0.45}, "below_conduction_band_in_HSE06_eV": 2.45}], "levels_of_metastable_charges_between": [{"transition": "(+2/+1)", "above_valence_band_eV": {"HSE06": 0.19, "PBE0": 0.58}, "below_conduction_band_in_HSE06_eV": 2.34}]}, "v_O": {"stable_charges_in_HSE06": [2, 0], "charge_transition_levels": [{"transition": "(+2/0)", "above_valence_band_eV": {"HSE06": 1.63, "PBE0": 2.0, "r2SCAN": 0.67, "r2SCAN_in_the_large_cell": 0.66}, "below_conduction_band_in_HSE06_eV": 0.9}], "levels_of_metastable_charges_between": [{"transition": "(+2/+1)", "above_valence_band_eV": {"HSE06": 1.9, "PBE0": 2.27, "r2SCAN": 0.96, "r2SCAN_in_the_large_cell": 0.95}, "below_conduction_band_in_HSE06_eV": 0.63}, {"transition": "(+1/0)", "above_valence_band_eV": {"HSE06": 1.36, "PBE0": 1.73, "r2SCAN": 0.39, "r2SCAN_in_the_large_cell": 0.38}, "below_conduction_band_in_HSE06_eV": 1.17}]}}, "states": [{"method": "HSE06", "charge": 4, "stable_for_fermi_levels_eV": null, "net_spin_μB": 0, "structure": "One O lies between the sites, with 1 S at 1.70 Å and 3 Zn at 2.07 to 2.17 Å. One S lies 0.75 Å from a 4-fold site of O, with 1 O at 1.70 Å and 3 Zn at 2.27 to 2.43 Å. A 4-fold site of O is empty, 1.02 Å from the O and 2.69 Å from the S. A 4-fold site of O is empty, 3.68 Å from the O and 2.80 Å from the S. The two empty sites are 4.55 Å apart. Those two atoms are 1.70 Å apart.", "energy_eV": {"HSE06": 230.488}, "of_which_Kumagai_Oba_correction_eV": 2.753}, {"method": "HSE06", "charge": 2, "stable_for_fermi_levels_eV": [0.0, 1.64], "net_spin_μB": 0, "structure": "One S lies on a 4-fold site of O, with 4 Zn at 2.21 to 2.29 Å. A 4-fold site of O is empty, 2.96 Å from the S.", "energy_eV": {"HSE06": 229.473}, "of_which_Kumagai_Oba_correction_eV": 0.762, "nearest_atoms": ["S 0.74 -0.43 1.20", "Zn 1.28 -0.74 -0.92", "Zn -1.02 0.60 2.14", "Zn 2.62 0.53 2.08", "Zn 0.86 -2.55 2.07", "Zn -2.72 -0.72 -0.42", "Zn -0.75 2.74 -0.40", "Zn -0.73 0.43 -3.73"]}, {"method": "HSE06", "charge": 1, "stable_for_fermi_levels_eV": null, "net_spin_μB": 1, "structure": "One S lies on a 4-fold site of O, with 4 Zn at 2.24 to 2.30 Å. A 4-fold site of O is empty, 3.05 Å from the S. Its largest moments, in μB, are 0.20 on Zn, 0.17 on Zn and 0.17 on Zn.", "energy_eV": {"HSE06": 231.376}, "of_which_Kumagai_Oba_correction_eV": 0.21}, {"method": "HSE06", "charge": 0, "stable_for_fermi_levels_eV": [1.64, 2.53], "net_spin_μB": 0, "structure": "One S lies on a 4-fold site of O, with 4 Zn at 2.25 to 2.27 Å. A 4-fold site of O is empty, 3.13 Å from the S. Of the host's other atoms, these have drawn together: Zn–Zn from 3.21 to 2.69 Å and Zn–Zn from 3.21 to 2.69 Å.", "energy_eV": {"HSE06": 232.755}, "of_which_Kumagai_Oba_correction_eV": 0, "nearest_atoms": ["S 0.77 -0.45 -1.28", "Zn -1.01 0.58 -0.32", "Zn -2.25 -0.37 1.86", "Zn -0.81 2.13 1.86", "Zn 0.78 -0.45 1.83", "Zn 2.66 0.56 -0.61", "Zn 0.84 -2.59 -0.60", "Zn 0.83 -0.48 -3.55"]}], "search": {"charges_tried": [-2, -1, 0, 1, 2, 3, 4, 5, 6], "r2SCAN_relaxations_in_the_small_cell": 399, "r2SCAN_relaxations_in_the_main_cell": 30, "HSE06_relaxations": 10}, "host_crystal": {"lattice": "relaxed in r²SCAN", "primitive_cell_Å": ["3.2351 0.0000 0.0000", "-1.6176 2.8017 0.0000", "0.0000 0.0000 5.2112"], "atoms_Å": ["Zn 0.0000 1.8678 5.2096", "Zn 1.6176 0.9339 2.6040", "O 0.0000 1.8678 1.9767", "O 1.6176 0.9339 4.5823"], "static_permittivity_in_r2SCAN_xx_yy_zz": [8.8, 8.8, 9.7], "supercells": {"small": {"atoms": 72, "nearest_image_Å": 10}, "main": {"atoms": 140, "nearest_image_Å": 12.4, "matrix": [[2, 4, -1], [1, -3, -1], [-4, -3, -1]], "k_point": [0.23, -0.23, 0.25]}, "large": {"atoms": 280, "nearest_image_Å": 16}}}, "notes_on_the_results": {"notes_with_values_in_HSE06_unless_they_name_another_method": ["S_O(+2) has more of the host's atoms off their sites than at 0, so its further carriers may be held by the rearranged host as much as by the defect."]}, "run_times": ["search of many r²SCAN relaxations, four at a time, in the small cell, 13 runs (71 to 72 atoms): 297 to 953 s each on 16 vCPUs (AMD EPYC, Intel Xeon).", "r²SCAN relaxation, in the main cell, 35 runs: 40 to 230 s each on 8 vCPUs (AMD EPYC, Intel Xeon).", "HSE06 band edges, in the primitive cell (4 atoms): 8 s on 32 vCPUs (AMD EPYC).", "r²SCAN band edges, in the primitive cell, 2 runs (4 atoms): 5 to 10 s each on 32 vCPUs (AMD EPYC).", "HSE06 relaxation, in the main cell, 11 runs: 5 to 11 s each on one H100.", "r²SCAN relaxation, in the large cell: 57 s on 32 vCPUs (AMD EPYC).", "r²SCAN relaxation, in the large cell, 2 runs: 5 to 7 s each on one H100.", "PBE0 relaxation, in the main cell, 3 runs: 5 to 6 s each on one H100.", "PBE0 band edges, in the primitive cell (4 atoms): 7 s on 32 vCPUs (AMD EPYC)."]}